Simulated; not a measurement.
{"formula": "Sc3Mg2", "space_group": "P4/mmm", "property": "orbital make-up of the electronic states", "method": {"name": "r²SCAN, with Löwdin's projections of the states", "program": "our DFT code", "known_error": "In our tests on 61 crystals, our DFT code and VASP agreed within 0.05 eV on a centre and 1 point on a share nine times in ten, but another choice of orbitals often changes a share by 10 to 60% of itself, and typically moves a centre by 0.1 eV, or by 0.3 for an early metal's d and 0.7 for a metal's p."}, "notes": ["Our DFT code projects the states on free atoms' orbitals, made orthogonal by Löwdin's method, and our own script averages over energy, so counts and shares are approximate.", "A shell's centre is the mean energy of the middle 80% of its filled states, over all its element's atoms, and its marks are the means around their 10% and 90% points. Its count includes its share of the bonds, so a formally empty shell has one too.", "Energies are from the Fermi level, and states are counted down to −17 eV. A shell may have gaps between its marks, so its centre is a mean and needn't be a level. Weight in a distant band can pull a mark far out, and the centre too.", "Densities of states are of both spins, and are converged to about 5%, except beside narrow peaks and in dips. Those at the Fermi level are averaged over about 0.1 eV, so beside a steep edge they take in its tail.", "The rest of the states lies in shells that aren't named, such as most elements' outer s, or in no orbital, as between the atoms. Most metals' empty p shells aren't projected on, so their neighbours' counts and shares take in part of that weight.", "The d shell of Sc is wide enough to take in part of the neighbours' states, so its weight in the filled states and at the Fermi level can be too high.", "The remaining notes are on the crystal's structure and ground state.", "r²SCAN can give a metal moments that are too large, or that the real one lacks, and can choose the wrong order."], "caution": "The crystal's structure or ground state is in some doubt; see the notes after the results.", "structure": {"cell": {"a": 3.55, "c": 18.798}, "sites": [["Sc", "1a", 0, 0, 0], ["Sc", "1d", 0.5, 0.5, 0.5], ["Sc", "2g", 0, 0, 0.1955], ["Sc", "2g", 0, 0, 0.3938], ["Mg", "2h", 0.5, 0.5, 0.0978], ["Mg", "2h", 0.5, 0.5, 0.2944]], "relaxed_in": "r²SCAN", "starting_structure": "a calculated one from the Alexandria database"}, "values": {"filled_shells": {"Sc 3d": {"electrons_per_atom": 2.0, "centre_eV": -0.87, "lower_mark_eV": -2.3, "upper_mark_eV": -0.2}}, "states_at_the_fermi_level_per_eV_per_atom": 0.9, "mean_states_per_eV_per_atom_in_ranges_from_the_fermi_level": {"−1.5 to 0 eV": 0.92, "−0.3 to 0 eV": 1.16, "0 to 0.3 eV": 0.85, "0 to 1.5 eV": 1.07}, "shares_at_the_fermi_level_percent": {"Sc 3d": 76, "the rest": 24}, "states_at_the_fermi_level_per_eV_per_atom_of_its_element": {"Sc 3d": 1.15}}, "ground_state": {"method": "r²SCAN", "program": "our DFT code", "energy_above_hull_meV_per_atom": 12, "magnetic_order": "antiferromagnetic"}, "notes_on_the_results": {"notes": ["Within 1.5 eV of the Fermi level the density of states, per eV and atom and averaged over about 0.1 eV, is highest (1.50) at the upper end of that range. Within 1.5 eV of the Fermi level it is lowest (0.50) at the lower end of that range.", "The remaining notes are on the crystal's structure and ground state.", "Against the structure on which the magnetic orders were first compared, the lowest one's relaxation strains the crystal by up to 2.5% and shifts atoms by up to 0.07 Å."]}, "run_times": {"this_property": ["Our DFT code, r²SCAN single point with density of states (10 atoms, 300 k-points, 1,444-point k-mesh for the density of states, spin-polarised): 87 s on 16 vCPUs (AMD EPYC)."]}}